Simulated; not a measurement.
{"series": "Crystals in Pnma with 4 Ir, 4 Si and 4 X in the primitive cell: Hall coefficients", "what_changes": "the element X, and at times its site or the structure's type", "about": "These values are gathered from the members' own records, and the series may have further members that aren't given here. A pair of members is compared in the methods that have both. The methods disagree on it if two put it in opposite orders, each by more than any stated margin, and it's otherwise too close to tell if one is within that margin. Signs are counted likewise. A percentage is null where the mean size is within the margin. Agreement between methods doesn't show that they're right.", "quantities": [{"quantity": "the mean weak-field Hall coefficient at 295 K, for equal mean free paths, in 1e-10 m³/C", "methods_and_checks": ["Plane-wave PAW DFT, on perfect crystals at zero pressure, some of which may really be disordered, or stable only at another pressure or temperature. The main method is r²SCAN. Every method takes the main one's 0 K lattice. The transport is semiclassical, and the scattering isn't calculated: all states are assumed to have equal paths. The mean is a third of the Hall tensor's trace, and is negative for electrons. Our Hall coefficients missed their lab check, which was fixed beforehand for equal paths. In 15 nonmagnetic compounds at room temperature, two of them silicides and none an aluminide, the main method's differed from the measured ones by a median 59%, with one sign wrong, and 5 of 14 elements' signs were wrong too. For equal times the compounds' differed by 57%, with no sign wrong. With the phonons' own scattering they differed by 39%, with no sign wrong, in the 14 that gave a value. Most of the measurements are of films or were read off figures, and three doubtful ones were left out. Other studies of three of our worst misses, which we looked for only afterwards, differ from those used by up to tenfold and lie nearer to ours, so these figures may overstate our errors up to twofold."], "members": [{"member": "TiIrSi (Pnma)", "note": "In HSE06 the program warned of a possible lower state, with a gap or unpaired spins, though true metals can get that warning too. None was searched for. For a field along at least one axis, the Hall coefficient's sign depends on the scattering. In r²SCAN its bands' parts of the mean Hall coefficient for equal paths nearly cancel, so unequal scattering could change even its sign.", "r²SCAN": -0.414, "PBEsol": -0.335, "LAK": -0.528, "HSE06": -0.736, "r²SCAN with spin–orbit coupling": -1.24}, {"member": "YIrSi (Pnma)", "note": "The mean Hall coefficient's sign depends on the scattering: r²SCAN's for equal paths is the opposite of that for equal times, and so may be wrong. In r²SCAN its bands' parts of the mean Hall coefficient for equal paths nearly cancel, so unequal scattering could change even its sign.", "r²SCAN": -1.05, "PBEsol": -0.619, "LAK": -1.41, "HSE06": -3.63, "r²SCAN with spin–orbit coupling": -0.985}, {"member": "ZrIrSi (Pnma)", "note": "In HSE06 the program warned of a possible lower state, with a gap or unpaired spins, though true metals can get that warning too. None was searched for. The mean Hall coefficient's sign depends on the scattering: r²SCAN's for equal paths is the opposite of that for equal times, and so may be wrong. In r²SCAN its bands' parts of the mean Hall coefficient for equal paths nearly cancel, so unequal scattering could change even its sign.", "r²SCAN": 0.051, "PBEsol": 0.063, "LAK": 0.024, "HSE06": -0.257, "r²SCAN with spin–orbit coupling": -0.559}, {"member": "NbIrSi (Pnma)", "note": "For a field along at least one axis, the Hall coefficient's sign depends on the scattering. In r²SCAN its bands' parts of the mean Hall coefficient for equal paths nearly cancel, so unequal scattering could change even its sign.", "r²SCAN": -3.33, "PBEsol": -2.7, "LAK": -3.74, "HSE06": -5.05, "r²SCAN with spin–orbit coupling": -4.07}, {"member": "LuIrSi (Pnma)", "note": "The mean Hall coefficient's sign depends on the scattering: r²SCAN's for equal paths is the opposite of that for equal times, and so may be wrong. In r²SCAN its bands' parts of the mean Hall coefficient for equal paths nearly cancel, so unequal scattering could change even its sign.", "r²SCAN": -1.81, "PBEsol": -1.21, "LAK": -2.5, "HSE06": -4.91, "r²SCAN with spin–orbit coupling": -2.34}, {"member": "TaIrSi (Pnma)", "note": "For a field along at least one axis, the Hall coefficient's sign depends on the scattering. In r²SCAN its bands' parts of the mean Hall coefficient for equal paths nearly cancel, so unequal scattering could change even its sign.", "r²SCAN": -2.82, "PBEsol": -2.02, "LAK": -3.29, "HSE06": -3.7, "r²SCAN with spin–orbit coupling": -4.3}], "agreement": {"margin": 0.05, "all methods": {"on_each_member's_sign": {"agree": 5, "disagree": 1}, "on_each_pair's_order": {"agree": 12, "disagree": 3}}, "PBEsol against r²SCAN": {"on_each_member's_sign": {"agree": 6, "disagree": 0}, "on_each_pair's_order": {"agree": 15, "disagree": 0}, "mean_difference": 0.425, "mean_absolute_difference_as_percent_of_the_mean_size": 26.9, "mean_absolute_difference_in_changes_between_members_as_percent_of_their_mean_size": 23.2}, "LAK against r²SCAN": {"on_each_member's_sign": {"agree": 5, "disagree": 0, "too_close_to_tell": 1}, "on_each_pair's_order": {"agree": 15, "disagree": 0}, "mean_difference": -0.345, "mean_absolute_difference_as_percent_of_the_mean_size": 21.9, "mean_absolute_difference_in_changes_between_members_as_percent_of_their_mean_size": 17.8}, "HSE06 against r²SCAN": {"on_each_member's_sign": {"agree": 5, "disagree": 1}, "on_each_pair's_order": {"agree": 14, "disagree": 1}, "mean_difference": -1.49, "mean_absolute_difference_as_percent_of_the_mean_size": 94.0, "mean_absolute_difference_in_changes_between_members_as_percent_of_their_mean_size": 86.7}, "r²SCAN with spin–orbit coupling against r²SCAN": {"on_each_member's_sign": {"agree": 5, "disagree": 1}, "on_each_pair's_order": {"agree": 13, "disagree": 2}, "mean_difference": -0.687, "mean_absolute_difference_as_percent_of_the_mean_size": 44.9, "mean_absolute_difference_in_changes_between_members_as_percent_of_their_mean_size": 35.1}}}, {"quantity": "the mean weak-field Hall coefficient at 295 K, for equal relaxation times, in 1e-10 m³/C", "methods_and_checks": ["Plane-wave PAW DFT, on perfect crystals at zero pressure, some of which may really be disordered, or stable only at another pressure or temperature. The main method is r²SCAN. Every method takes the main one's 0 K lattice. The transport is semiclassical, and the scattering isn't calculated: all states are assumed to have equal times. The mean is a third of the Hall tensor's trace, and is negative for electrons. Our Hall coefficients missed their lab check, which was fixed beforehand for equal paths. In 15 nonmagnetic compounds at room temperature, two of them silicides and none an aluminide, the main method's differed from the measured ones by a median 59%, with one sign wrong, and 5 of 14 elements' signs were wrong too. For equal times the compounds' differed by 57%, with no sign wrong. With the phonons' own scattering they differed by 39%, with no sign wrong, in the 14 that gave a value. Most of the measurements are of films or were read off figures, and three doubtful ones were left out. Other studies of three of our worst misses, which we looked for only afterwards, differ from those used by up to tenfold and lie nearer to ours, so these figures may overstate our errors up to twofold."], "members": [{"member": "TiIrSi (Pnma)", "note": "In HSE06 the program warned of a possible lower state, with a gap or unpaired spins, though true metals can get that warning too. None was searched for. For a field along at least one axis, the Hall coefficient's sign depends on the scattering. In r²SCAN its bands' parts of the mean Hall coefficient for equal paths nearly cancel, so unequal scattering could change even its sign.", "r²SCAN": -1.19, "PBEsol": -0.87, "LAK": -1.44, "HSE06": -1.4, "r²SCAN with spin–orbit coupling": -1.52}, {"member": "YIrSi (Pnma)", "note": "The mean Hall coefficient's sign depends on the scattering: r²SCAN's for equal paths is the opposite of that for equal times, and so may be wrong. In r²SCAN its bands' parts of the mean Hall coefficient for equal paths nearly cancel, so unequal scattering could change even its sign.", "r²SCAN": 0.452, "PBEsol": 0.025, "LAK": 0.398, "HSE06": 1.38, "r²SCAN with spin–orbit coupling": 0.855}, {"member": "ZrIrSi (Pnma)", "note": "In HSE06 the program warned of a possible lower state, with a gap or unpaired spins, though true metals can get that warning too. None was searched for. The mean Hall coefficient's sign depends on the scattering: r²SCAN's for equal paths is the opposite of that for equal times, and so may be wrong. In r²SCAN its bands' parts of the mean Hall coefficient for equal paths nearly cancel, so unequal scattering could change even its sign.", "r²SCAN": -0.315, "PBEsol": -0.028, "LAK": -0.563, "HSE06": -0.62, "r²SCAN with spin–orbit coupling": -0.574}, {"member": "NbIrSi (Pnma)", "note": "For a field along at least one axis, the Hall coefficient's sign depends on the scattering. In r²SCAN its bands' parts of the mean Hall coefficient for equal paths nearly cancel, so unequal scattering could change even its sign.", "r²SCAN": -7.03, "PBEsol": -6.91, "LAK": -7.36, "HSE06": -8.18, "r²SCAN with spin–orbit coupling": -10.9}, {"member": "LuIrSi (Pnma)", "note": "The mean Hall coefficient's sign depends on the scattering: r²SCAN's for equal paths is the opposite of that for equal times, and so may be wrong. In r²SCAN its bands' parts of the mean Hall coefficient for equal paths nearly cancel, so unequal scattering could change even its sign.", "r²SCAN": 1.21, "PBEsol": 0.437, "LAK": 1.54, "HSE06": 4.71, "r²SCAN with spin–orbit coupling": 1.48}, {"member": "TaIrSi (Pnma)", "note": "For a field along at least one axis, the Hall coefficient's sign depends on the scattering. In r²SCAN its bands' parts of the mean Hall coefficient for equal paths nearly cancel, so unequal scattering could change even its sign.", "r²SCAN": -8.57, "PBEsol": -7.63, "LAK": -9.97, "HSE06": -10.5, "r²SCAN with spin–orbit coupling": -15.4}], "agreement": {"margin": 0.05, "all methods": {"on_each_member's_sign": {"agree": 4, "disagree": 0, "too_close_to_tell": 2}, "on_each_pair's_order": {"agree": 15, "disagree": 0}}, "PBEsol against r²SCAN": {"on_each_member's_sign": {"agree": 4, "disagree": 0, "too_close_to_tell": 2}, "on_each_pair's_order": {"agree": 15, "disagree": 0}, "mean_difference": 0.0778, "mean_absolute_difference_as_percent_of_the_mean_size": 15.3, "mean_absolute_difference_in_changes_between_members_as_percent_of_their_mean_size": 15.2}, "LAK against r²SCAN": {"on_each_member's_sign": {"agree": 6, "disagree": 0}, "on_each_pair's_order": {"agree": 15, "disagree": 0}, "mean_difference": -0.325, "mean_absolute_difference_as_percent_of_the_mean_size": 13.9, "mean_absolute_difference_in_changes_between_members_as_percent_of_their_mean_size": 13.1}, "HSE06 against r²SCAN": {"on_each_member's_sign": {"agree": 6, "disagree": 0}, "on_each_pair's_order": {"agree": 15, "disagree": 0}, "mean_difference": 0.139, "mean_absolute_difference_as_percent_of_the_mean_size": 42.8, "mean_absolute_difference_in_changes_between_members_as_percent_of_their_mean_size": 46.4}, "r²SCAN with spin–orbit coupling against r²SCAN": {"on_each_member's_sign": {"agree": 6, "disagree": 0}, "on_each_pair's_order": {"agree": 15, "disagree": 0}, "mean_difference": -1.77, "mean_absolute_difference_as_percent_of_the_mean_size": 63.7, "mean_absolute_difference_in_changes_between_members_as_percent_of_their_mean_size": 67.4}}}, {"quantity": "the transverse magnetoresistance at 295 K, in 10 T and for a path of 10 nm, in %", "methods_and_checks": ["Plane-wave PAW DFT, on perfect crystals at zero pressure, some of which may really be disordered, or stable only at another pressure or temperature. The main method is r²SCAN. Every method takes the main one's 0 K lattice. The transport is semiclassical, and the scattering isn't calculated: all states are assumed to have equal paths. It's a mean over three axes at right angles, and has no lab check."], "members": [{"member": "TiIrSi (Pnma)", "note": "In HSE06 the program warned of a possible lower state, with a gap or unpaired spins, though true metals can get that warning too. None was searched for.", "r²SCAN": 1.0, "PBEsol": 1.1, "LAK": 1.0, "HSE06": 0.83, "r²SCAN with spin–orbit coupling": 1.4}, {"member": "YIrSi (Pnma)", "r²SCAN": 0.44, "PBEsol": 0.47, "LAK": 0.45, "HSE06": 0.62, "r²SCAN with spin–orbit coupling": 0.89}, {"member": "ZrIrSi (Pnma)", "note": "In HSE06 the program warned of a possible lower state, with a gap or unpaired spins, though true metals can get that warning too. None was searched for.", "r²SCAN": 1.1, "PBEsol": 1.2, "LAK": 1.1, "HSE06": 1.1, "r²SCAN with spin–orbit coupling": 1.5}, {"member": "NbIrSi (Pnma)", "r²SCAN": 2.0, "PBEsol": 2.0, "LAK": 2.0, "HSE06": 2.0, "r²SCAN with spin–orbit coupling": 1.9}, {"member": "LuIrSi (Pnma)", "r²SCAN": 0.54, "PBEsol": 0.5, "LAK": 0.62, "HSE06": 0.98, "r²SCAN with spin–orbit coupling": 0.9}, {"member": "TaIrSi (Pnma)", "r²SCAN": 1.9, "PBEsol": 1.9, "LAK": 1.9, "HSE06": 2.0, "r²SCAN with spin–orbit coupling": 1.7}], "agreement": {"margin": 0.01, "all methods": {"on_each_member's_sign": {"agree": 6, "disagree": 0}, "on_each_pair's_order": {"agree": 12, "disagree": 1, "too_close_to_tell": 2}}, "PBEsol against r²SCAN": {"on_each_member's_sign": {"agree": 6, "disagree": 0}, "on_each_pair's_order": {"agree": 15, "disagree": 0}, "mean_difference": 0.0317, "mean_absolute_difference_as_percent_of_the_mean_size": 3.9, "mean_absolute_difference_in_changes_between_members_as_percent_of_their_mean_size": 8.6}, "LAK against r²SCAN": {"on_each_member's_sign": {"agree": 6, "disagree": 0}, "on_each_pair's_order": {"agree": 15, "disagree": 0}, "mean_difference": 0.015, "mean_absolute_difference_as_percent_of_the_mean_size": 1.3, "mean_absolute_difference_in_changes_between_members_as_percent_of_their_mean_size": 3.6}, "HSE06 against r²SCAN": {"on_each_member's_sign": {"agree": 6, "disagree": 0}, "on_each_pair's_order": {"agree": 13, "disagree": 1, "too_close_to_tell": 1}, "mean_difference": 0.0917, "mean_absolute_difference_as_percent_of_the_mean_size": 12.8, "mean_absolute_difference_in_changes_between_members_as_percent_of_their_mean_size": 30.8}, "r²SCAN with spin–orbit coupling against r²SCAN": {"on_each_member's_sign": {"agree": 6, "disagree": 0}, "on_each_pair's_order": {"agree": 14, "disagree": 0, "too_close_to_tell": 1}, "mean_difference": 0.218, "mean_absolute_difference_as_percent_of_the_mean_size": 27.4, "mean_absolute_difference_in_changes_between_members_as_percent_of_their_mean_size": 40.0}}}]}